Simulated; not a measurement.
{"series": "Si2H6* → 2 SiH3* on MnP-type RhSi(011)", "what_changes": "the layer that covers the face", "about": "These values are gathered from the members' own records, and the series may have further members that aren't given here. A pair of members is compared in the methods that have both. The methods disagree on it if two put it in opposite orders, each by more than any stated margin, and it's otherwise too close to tell if one is within that margin. Signs are counted likewise. A percentage is null where the mean size is within the margin. Agreement between methods doesn't show that they're right.", "quantities": [{"quantity": "the top above the free molecule, in eV", "methods_and_checks": ["Plane-wave PAW DFT. rev-vdW-DF2 made the structures and vibrations, from starts that learned potentials proposed, and r²SCAN+rVV10, optB88-vdW and RPBE are single points on those structures. optB88-vdW is close kin to rev-vdW-DF2, so their agreement shows little. RPBE has no dispersion, so it binds large fragments too weakly, to the slab and to each other. A star marks what is adsorbed. Energies are electronic, with no zero-point energy unless they say so. PET-MAD ran with D3 dispersion. A covered cell keeps its whole layer, and no barrier to getting through that is counted. Against 15 barriers of small molecules on Ru, Rh, Ir and NiAl, derived from measurements (three are those of functionals that match molecular beams, one of them RPBE), the mean absolute error was 0.41 eV (46% of the mean size) in rev-vdW-DF2, 0.50 (55%) in r²SCAN+rVV10, 0.35 (39%) in optB88-vdW and 0.16 (18%) in RPBE. On average rev-vdW-DF2 put the 7 from the gas 0.56 eV (77%) too low, the 5 splittings on the surface 0.29 eV (31%) too low and the 3 recombinations 0.28 eV (22%) too high. In rev-vdW-DF2, 29 differences between them of over 0.2 eV (0.87 on average) were 58% off, and 86% had the right sign. So rev-vdW-DF2 missed our pass mark (0.2 eV and 25%, with differences under 50% off and 85% right in sign). RPBE met it. Trends between faces are barely tested. No measured case had a halogen, a precursor or a large ligand, or was on Mo or a silicide. That check is of clean faces. Among spectators only two values were checked, water's binding among O on Ru and CO's barrier to burning among O on Rh (with 0.44 of a layer, against the measured 0.5), and the mean absolute error was 0.18 eV (20% of the mean size) in rev-vdW-DF2, 0.33 (37%) in r²SCAN+rVV10, 0.18 (21%) in optB88-vdW and 0.27 (30%) in RPBE. These are too few for a pass."], "members": [{"member": "none", "rev-vdW-DF2": -1.0, "r²SCAN+rVV10": -1.12, "optB88-vdW": -0.87, "RPBE": 0.03}, {"member": "Si*, 20 in the cell, or 12.6 a nm²", "note": "Its own record lists doubts.", "rev-vdW-DF2": 0.35, "r²SCAN+rVV10": 0.34, "optB88-vdW": 0.38, "RPBE": 1.22}], "agreement": {"margin": 0.05, "all methods but RPBE": {"on_each_member's_sign": {"agree": 2, "disagree": 0}, "on_each_pair's_order": {"agree": 1, "disagree": 0}}, "all methods": {"on_each_member's_sign": {"agree": 1, "disagree": 0, "too_close_to_tell": 1}, "on_each_pair's_order": {"agree": 1, "disagree": 0}}, "r²SCAN+rVV10 against rev-vdW-DF2": {"on_each_member's_sign": {"agree": 2, "disagree": 0}, "on_each_pair's_order": {"agree": 1, "disagree": 0}, "mean_difference": -0.065, "mean_absolute_difference_as_percent_of_the_mean_size": 9.6, "mean_absolute_difference_in_changes_between_members_as_percent_of_their_mean_size": 8.1}, "optB88-vdW against rev-vdW-DF2": {"on_each_member's_sign": {"agree": 2, "disagree": 0}, "on_each_pair's_order": {"agree": 1, "disagree": 0}, "mean_difference": 0.08, "mean_absolute_difference_as_percent_of_the_mean_size": 11.9, "mean_absolute_difference_in_changes_between_members_as_percent_of_their_mean_size": 7.4}, "RPBE against rev-vdW-DF2": {"on_each_member's_sign": {"agree": 1, "disagree": 0, "too_close_to_tell": 1}, "on_each_pair's_order": {"agree": 1, "disagree": 0}, "mean_difference": 0.95, "mean_absolute_difference_as_percent_of_the_mean_size": 140.7, "mean_absolute_difference_in_changes_between_members_as_percent_of_their_mean_size": 11.9}}}]}